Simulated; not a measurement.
{"formula": "Sr3Ti2O7", "space_group": "I4/mmm", "property": "the band gap in LAK, TASK, mTASK or HLE17, semilocal stand-ins for a hybrid", "method": {"name": "a meta-GGA made for gaps, starting from the crystal as relaxed in r²SCAN", "program": "VASP 6.6.1", "settings": {"functional": "LAK"}, "run_in": "LAK", "in_general": "Each meta-GGA is self-consistent on the ground state's structure and magnetic order, without spin–orbit coupling. In our tests against measured gaps, mean errors for s–p semiconductors and wide-gap insulators were: TASK +0.1 and −0.5 eV, mTASK +0.4 and +0.5, LAK −0.2 and −2.4, HLE17 −0.3 and −1.7, and r²SCAN −0.6 and −2.5. All were low for oxides with empty d shells, and TASK averaged −0.7 in oxides and fluorides. VASP gives the levels, and our own scripts find the band edges. Any check in GPAW calls Libxc through a wrapper of our own for LAK and HLE17, and makes some of its PAW files afresh."}, "structure": {"cell": {"a": 3.902, "c": 20.343}, "sites": [["Sr", "2a", 0, 0, 0], ["Sr", "4e", 0, 0, 0.1843], ["Ti", "4e", 0, 0, 0.4024], ["O", "2b", 0, 0, 0.5], ["O", "4e", 0, 0, 0.3064], ["O", "8g", 0, 0.5, 0.0961]], "relaxed_in": "r²SCAN", "starting_structure": "a measured one from the Crystallography Open Database"}, "values": {"band_gap_in_LAK_in_eV": 2.49, "excess_of_the_least_direct_gap_over_the_band_gap_in_LAK_in_eV": 0.31}, "notes_on_the_results": {"notes": ["Band gap in LAK, by VASP, on the structure that r²SCAN gave: 2.49 eV, indirect, from the zone-boundary point k = (0.5, 0.5, 0) to Γ. The least direct gap is 2.80 eV, at Γ. Here k is in the reciprocal axes of the conventional cell.", "Band gap in r²SCAN itself, by our DFT code in the ground state: 2.35 eV, indirect, from the zone-boundary point k = (0.5, 0.5, 0) to Γ."]}, "run_times": {"this_calculation": ["VASP, LAK ground state and band-edge search (12 atoms, 64 k-points): 2.2 min on 16 vCPUs (AMD EPYC)."]}}